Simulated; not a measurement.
{"formula": "Zn4V2O9", "space_group": "P2_1", "property": "surface energy and band edges", "of": {"face": "(1 1 0)", "terminations": ["O (out of ZnV2O4), with O at 0.27 Å, O at 0.35 Å, Zn at 0.46 Å, Zn at 0.66 Å, half a plane of O at 0.96 Å, V2O3 (out of V2O4) at 1.30 Å and Zn2O at 1.69 Å beneath it as cut", "O (out of V2O4), with half a plane of O at 0.21 Å, O at 0.40 Å, O at 0.49 Å, Zn at 0.68 Å, ZnV2O3 (out of ZnV2O4) at 1.27 Å and ZnO at 1.63 Å beneath it as cut"]}, "method": {"name": "r²SCAN on a slab", "program": "dft"}, "notes": ["The cut isn't flat, but goes round some atoms.", "The slab's two sides differ, so its energy and stress are their means, and any pair of numbers is in the order of the terminations.", "The slab is bare and stoichiometric. A learned potential (PET-OMat) chose its cut.", "The remaining notes are on the crystal's structure and ground state.", "In our tests on thirteen oxides of pentavalent V, the gap in r²SCAN was from 13% narrower than the measured one to 30% wider, and more often wider."], "caution": "Some of these results are doubtful; see the notes after them.", "structure": {"cell": {"a": 9.668, "b": 8.135, "c": 10.326, "beta": 117.27}, "sites": [["Zn", "2a", 0.0635, 0, 0.2366], ["Zn", "2a", 0.0664, 0.3882, 0.2273], ["Zn", "2a", 0.1936, 0.7517, 0.0823], ["Zn", "2a", 0.2518, 0.0068, 0.7402], ["Zn", "2a", 0.2607, 0.3816, 0.7376], ["Zn", "2a", 0.285, 0.7031, 0.3885], ["Zn", "2a", 0.3976, 0.4536, 0.2069], ["Zn", "2a", 0.4403, 0.0301, 0.2824], ["V", "2a", 0.0425, 0.7037, 0.5565], ["V", "2a", 0.144, 0.1748, 0.0035], ["V", "2a", 0.3598, 0.1894, 0.5202], ["V", "2a", 0.4678, 0.6776, 0.9696], ["O", "2a", 0.0115, 0.1824, 0.0794], ["O", "2a", 0.0581, 0.878, 0.6616], ["O", "2a", 0.0796, 0.5307, 0.6683], ["O", "2a", 0.0716, 0.3144, 0.8707], ["O", "2a", 0.131, 0.1964, 0.6013], ["O", "2a", 0.1377, 0.9768, 0.9455], ["O", "2a", 0.1848, 0.718, 0.5096], ["O", "2a", 0.1863, 0.1892, 0.3658], ["O", "2a", 0.2214, 0.5411, 0.2342], ["O", "2a", 0.2591, 0.8911, 0.2555], ["O", "2a", 0.3205, 0.2277, 0.1486], ["O", "2a", 0.3456, 0.195, 0.8852], ["O", "2a", 0.3461, 0.6294, 0.0454], ["O", "2a", 0.3825, 0.3713, 0.6076], ["O", "2a", 0.3972, 0.0253, 0.6404], ["O", "2a", 0.4154, 0.8555, 0.878], ["O", "2a", 0.4482, 0.5263, 0.8454], ["O", "2a", 0.4987, 0.1765, 0.4597]], "relaxed_in": "r²SCAN", "starting_structure": "a measured one from the Crystallography Open Database", "slab": {"atoms": 180, "thickness_A": 17.7, "surface_cell": {"a": 10.33, "b": 12.64, "gamma": 69.5}}}, "values": {"mean_surface_energy_J_per_m2": null, "ionisation_energy_eV": null, "electron_affinity_eV": null}, "ground_state": {"method": "r²SCAN", "program": "dft", "energy_above_hull_meV_per_atom": 8, "magnetic_order": "none"}, "notes_on_the_results": {"notes": ["As cut, the slab has an electric field inside, from a polar cut or from charge that passes between its sides, and it wasn't relaxed. Another termination of this face needn't have one. Such a field tilts a slab's levels, and makes its energy depend on its thickness. So its figures are unreliable, and none is given as a value.", "The cut breaks 13.9 Zn–O (1.97 to 2.22 Å) bonds per nm², besides 0.8 Zn–O (2.47 Å) contacts, for the two new faces together."], "on_the_method": {"known_error": "None applies, since it gives no value."}}, "run_times": {"this_property": ["The learned potential PET-OMat, first guess at the structure, which DFT may not use (60 atoms): 23 s on 4 vCPUs (AMD EPYC).", "The learned potential PET-OMat, screening and relaxations of candidate slabs, 7 runs: from 10 s (at most 128 atoms) to 15 min (at most 128 atoms, 9 faces) on 16 vCPUs, summing to 44 min.", "r²SCAN single point, 22 runs: from 21 s (60 atoms, 18 k-points) to 29 min (180 atoms, 42 k-points, cell with vacuum) on 16 vCPUs (AMD EPYC), summing to 2.9 h.", "r²SCAN single point, 2 runs (300 atoms, 25 k-points, cell with vacuum): 41 to 73 min each on 32 vCPUs (Intel Xeon).", "r²SCAN relaxation in a fixed cell, 2 runs (4 k-points, cell with vacuum): 2.2 min (120 atoms, 9 steps) and 2.9 min (180 atoms, 6 steps) on 16 vCPUs (AMD EPYC).", "r²SCAN single point with band energies, 3 runs: from 24 s (60 atoms, 18 k-points, bands at 1 k-point) to 6.4 min (180 atoms, 9 k-points, bands at 14 k-points, cell with vacuum) on 16 vCPUs (AMD EPYC), summing to 7.3 min.", "HSE06 single point with band energies (60 atoms, 20 k-points, bands at 2 k-points): 2.2 min on 32 vCPUs (Intel Xeon).", "HSE06 single point (120 atoms, 4 k-points, cell with vacuum): 2.7 h on 32 vCPUs (Intel Xeon).", "Together these used 208 vCPU-hours.", "These runs were for 7 cuts of its faces together."]}}